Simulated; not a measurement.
{"formula": "CaLa2MgRu", "space_group": "P4/mmm", "property": "relaxed structure and formation energy", "method": {"name": "r²SCAN", "program": "dft", "known_error": "On alloys and other crystals with few anions or none in our tests, it missed measured formation enthalpies by 0.05 eV per atom and volumes by 1.5% on average. Its competing phases and elements may have used any of our builds. Put on one zero, their energies agreed within 0.13 meV per atom in nine of ten, but about one magnetic run in fifty ended in another state."}, "notes": ["A learned potential took the relaxation's first steps, and DFT finished it. No distortion of lower symmetry was looked for, except any that an order of spins or orbitals brings, so the crystal may be unstable against one.", "The hull is built from a list of measured and predicted phases of these elements, in the same method. Most of those were relaxed by a learned potential and then loosely by DFT, which in a few left the potential's cell as it was.", "In our tests the cohesive energies of 22 transition metals missed by 0.4 eV per atom on average, and a compound carries its elements' errors in proportion.", "The states at the Fermi level are averaged over about 0.1 eV.", "Our list of phases has no other structure of this formula, so none was compared."], "values": {"formation_energy_eV_per_atom": -0.146, "energy_above_hull_meV_per_atom": 85, "cohesive_energy_eV_per_atom": 3.74, "band_gap_eV": 0.0, "states_at_fermi_level_per_eV_per_atom": 0.73, "unenhanced_sommerfeld_coefficient_mJ_per_K2_per_mol_of_atoms": 1.72, "density_g_per_cm3": 4.56, "volume_Å3_per_atom": 32.29, "magnetic_order": "none", "dimensions_of_bonding": 3, "is_polar": false, "nearest_neighbours_Å": {"La–Ru": 2.7, "Mg–Ru": 2.77, "Ca–Mg": 3.82}, "neighbours": {"Ca": "4 Mg at 3.82 Å and 8 La at 3.87 Å [cuboctahedron]", "La": "2 Ru at 2.70 Å (180° apart), 4 La at 3.82 Å, 4 Ca at 3.87 Å and 4 Mg at 3.87 Å", "Mg": "2 Ru at 2.77 Å (180° apart) and 4 Ca at 3.82 Å", "Ru": "4 La at 2.70 Å and 2 Mg at 2.77 Å"}, "lowest_mixture_of_other_formulas": [{"formula": "La2Ru", "space_group": "Pnma", "share_of_atoms": 0.6, "formation_energy_eV_per_atom": -0.319, "structure_is_from": "OQMD"}, {"formula": "CaMg2", "space_group": "P6_3/mmc", "share_of_atoms": 0.3, "formation_energy_eV_per_atom": -0.131, "structure_is_from": "the Materials Project"}, {"formula": "Ca", "share_of_atoms": 0.1}], "energy_above_that_mixture_meV_per_atom": 85}, "structure": {"cell": {"a": 5.403, "c": 5.531}, "sites": [["Ca", "1a", 0, 0, 0], ["La", "2e", 0, 0.5, 0.5], ["Mg", "1c", 0.5, 0.5, 0], ["Ru", "1d", 0.5, 0.5, 0.5]], "relaxed_in": "r²SCAN", "before_relaxation": {"source": "a calculated one from the Alexandria database", "space_group": "P4/mmm", "cell": {"a": 5.438, "c": 5.488}, "sites": [["Ca", "1a", 0, 0, 0], ["La", "2e", 0, 0.5, 0.5], ["Mg", "1c", 0.5, 0.5, 0], ["Ru", "1d", 0.5, 0.5, 0.5]]}}, "notes_on_the_results": {"notes": ["The formation energy is relative to fcc Ca, double hcp La, hcp Mg and hcp Ru.", "No lower state came from starting with parallel or opposed spins."]}, "run_times": {"relaxation_and_ground_state": ["The learned potential PET-MAD, first guess at the structure, which DFT may not use (5 atoms): 15 s on 4 vCPUs (AMD EPYC).", "r²SCAN single point, 12 runs: from 6 s (5 atoms, 200 k-points, light settings) to 42 s (10 atoms, 128 k-points, spin-polarised, light settings) on 4 vCPUs (AMD EPYC), summing to 3.7 min.", "r²SCAN relaxation (5 atoms, 250 k-points, 6 steps): 16 s on 4 vCPUs (AMD EPYC).", "r²SCAN single point with band energies (5 atoms, 250 k-points, bands at 153 k-points): 15 s on 4 vCPUs (AMD EPYC).", "Together these used 18 vCPU-minutes."]}}